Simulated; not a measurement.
{"formula": "TiPtSi", "space_group": "P-62m", "property": "relaxed structure and formation energy", "method": {"name": "r²SCAN", "program": "dft", "known_error": "On alloys and other crystals with few anions or none in our tests, it missed measured formation enthalpies by 0.05 eV per atom and volumes by 1.5% on average. Its competing phases and elements may have used any of our builds. Put on one zero, their energies agreed within 0.13 meV per atom in nine of ten, but about one magnetic run in fifty ended in another state."}, "notes": ["A learned potential took the relaxation's first steps, and DFT finished it. No distortion of lower symmetry was looked for, except any that an order of spins or orbitals brings, so the crystal may be unstable against one.", "The values with spin–orbit coupling rest on a further run, with no atom moved and the spins started along c. All the others leave it out.", "The hull is built from a list of measured and predicted phases of these elements, in the same method. Most of those were relaxed by a learned potential and then loosely by DFT, which in a few left the potential's cell as it was.", "In our tests the cohesive energies of 22 transition metals missed by 0.4 eV per atom on average, and a compound carries its elements' errors in proportion.", "The states at the Fermi level are averaged over about 0.1 eV.", "A label such as Si1 counts that element's sites, in the structure's order.", "The formation energy is relative to ω-Ti (lower in r²SCAN than its usual form), fcc Pt and diamond Si."], "caution": "Some of these results are doubtful; see the notes after them.", "structure": {"cell": {"a": 6.382, "c": 3.779}, "sites": [["Ti", "3f", 0.4149, 0, 0], ["Pt", "3g", 0.7395, 0, 0.5], ["Si", "1a", 0, 0, 0], ["Si", "2d", "1/3", "2/3", 0.5]], "relaxed_in": "r²SCAN", "before_relaxation": {"source": "a calculated one from the Alexandria database", "space_group": "P-62m", "cell": {"a": 6.429, "c": 3.777}, "sites": [["Ti", "3f", 0.4139, 0, 0], ["Pt", "3g", 0.7393, 0, 0.5], ["Si", "1a", 0, 0, 0], ["Si", "2d", "1/3", "2/3", 0.5]]}}, "values": {"formation_energy_eV_per_atom": -1.024, "energy_above_hull_meV_per_atom": 45, "cohesive_energy_eV_per_atom": 6.03, "band_gap_eV": 0.0, "states_at_fermi_level_per_eV_per_atom": 0.35, "unenhanced_sommerfeld_coefficient_mJ_per_K2_per_mol_of_atoms": 0.83, "density_g_per_cm3": 10.13, "volume_Å3_per_atom": 14.81, "magnetic_order": "antiferromagnetic", "kind_of_order_is_decided_in_this_method": false, "net_moment_μB_per_formula_unit": 0.0, "formation_energy_with_spin_orbit_eV_per_atom": -1.017, "band_gap_with_spin_orbit_eV": 0.0, "states_at_fermi_level_with_spin_orbit_per_eV_per_atom": 0.37, "dimensions_of_bonding": 3, "is_polar": false, "nearest_neighbours_Å": {"Pt–Si": 2.39, "Ti–Si": 2.65}, "neighbours": {"Ti": "5 Si (1 at 2.65 and 4 at 2.69 Å), 6 Pt (2 at 2.80 and 4 at 2.99 Å) and 4 Ti at 3.33 Å", "Pt": "4 Si (2 at 2.39 and 2 at 2.52 Å), 6 Ti (2 at 2.80 and 4 at 2.99 Å) and 2 Pt at 2.88 Å [distorted cuboctahedron]", "Si1": "6 Pt at 2.52 Å and 3 Ti at 2.65 Å", "Si2": "3 Pt at 2.39 Å and 6 Ti at 2.69 Å"}, "shortest_distances_of_other_pairs_Å": {"Si–Si": 3.68}, "lowest_mixture_of_other_formulas": [{"formula": "Ti2PtSi2", "space_group": "P4/mbm", "share_of_atoms": 0.556, "formation_energy_eV_per_atom": -0.939, "structure_is_from": "Alexandria"}, {"formula": "Pt2TiSi", "space_group": "Cmcm", "share_of_atoms": 0.444, "formation_energy_eV_per_atom": -0.944, "structure_is_from": "Alexandria"}], "energy_above_that_mixture_meV_per_atom": -83}, "notes_on_the_results": {"notes": ["The crystal lies 45 meV per atom above another structure of this formula, one from the Materials Project in space group Pnma. That structure has a formation energy of −1.069 eV per atom and 14.7 Å³ per atom, and is listed with 12 atoms in its primitive cell. On its own mesh of k-points, that structure's gap is zero in r²SCAN. The Materials Project or the COD lists a sample in that space group.", "The magnetic order is undecided, since the lowest states are too close to rank with confidence. Only some starts reach its moments, and DFT often gives such a metal moments that the real one lacks, so this one's may not be real."]}, "run_times": {"relaxation_and_ground_state": ["The learned potential PET-MAD, first guess at the structure, which DFT may not use (9 atoms): 13 s on 4 vCPUs (Intel Xeon).", "r²SCAN single point, 9 runs: from 5 s (9 atoms, 324 k-points, light settings) to 45 s (18 atoms, 180 k-points, spin-polarised, light settings) on 4 vCPUs, summing to 2.8 min.", "r²SCAN single point, 4 runs (18 atoms, spin-polarised): from 21 s (180 k-points, light settings) to 64 s (416 k-points) on 16 vCPUs, summing to 2.4 min.", "r²SCAN relaxation (9 atoms, 360 k-points, 5 steps): 12 s on 4 vCPUs (AMD EPYC).", "r²SCAN single point with band energies (18 atoms, 416 k-points, bands at 180 k-points, spin-polarised): 66 s on 16 vCPUs (AMD EPYC).", "r²SCAN single point with density of states (18 atoms, 72 k-points, 576-point k-mesh for the density of states, spin-polarised): 41 s on 16 vCPUs (Intel Xeon).", "r²SCAN+SOC single point with density of states (18 atoms, 72 k-points, 576-point k-mesh for the density of states): 50 s on 16 vCPUs (AMD EPYC).", "Together these used 92 vCPU-minutes."]}}